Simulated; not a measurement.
{"formula": "BaCa2O3", "space_group": "P-3m1", "property": "Seebeck coefficient against doping and temperature", "of": {"carriers": "electrons"}, "method": {"name": "Boltzmann equation at a constant relaxation time, on r²SCAN's bands with spin–orbit coupling", "program": "The DFT code and BoltzTraP2 26.3.1", "known_error": "In our only tests with gaps over 1 eV in r²SCAN, on three oxides and TiCoSb, whose gaps reach 2.2 eV, it fell short of all 14 measured coefficients, typically by a third. Our checks add no k-points between the lines that a note describes, so a value can occasionally be off by several times what they show, above all where many bands cross near an edge, as in a supercell."}, "notes": ["Each mass is that of one parabolic band with as many electrons and the same conductivity or Seebeck coefficient.", "The values without an axis are for grains of all orientations side by side.", "While one sign of carrier conducts, the coefficient depends on how the relaxation time changes with energy, and not on its length. The second set of values has scattering in proportion to the density of states, which in doped crystals missed measurements by more, nearly always falling short, and sometimes had the wrong sign.", "The highest power factor is sought among the dopings of 10¹⁷ to 10²¹ per cm³ that give the coefficient the carriers' own sign, and leave the Fermi level within 0.5 eV of the gap.", "Doping only moves the Fermi level in the static crystal's bands, which is crude at 10²¹ per cm³. Phonon drag and polarons are left out, and whether the crystal can be so doped or so heated isn't calculated.", "The remaining notes are on the crystal's structure and ground state.", "The gap in r²SCAN is typically 20 to 30% too narrow, by our tests."], "structure": {"cell": {"a": 3.546, "c": 8.839}, "sites": [["Ba", "1a", 0, 0, 0], ["Ca", "2d", "1/3", "2/3", 0.3474], ["O", "1b", 0, 0, 0.5], ["O", "2d", "1/3", "2/3", 0.8047]], "relaxed_in": "r²SCAN", "starting_structure": "a calculated one from the Open Quantum Materials Database"}, "values": {"net_doping_per_cm3": [1e+18, 1e+19, 1e+20, 1e+21], "seebeck_coefficient_microvolt_per_K": {"300 K": [-542, -345, -162, -46], "600 K": [-634, -436, -244, -87], "900 K": [-687, -489, -294, -119]}, "seebeck_coefficient_with_scattering_by_density_of_states_microvolt_per_K": {"300 K": [-494, -298, -122, -22], "600 K": [-582, -385, -194, -56], "900 K": [-636, -438, -245, -89]}, "seebeck_coefficient_by_axis_microvolt_per_K": {"a": {"300 K": [-544, -347, -164, -51], "600 K": [-639, -441, -249, -93], "900 K": [-694, -496, -301, -126]}, "c": {"300 K": [-534, -337, -153, -18], "600 K": [-612, -414, -219, -42], "900 K": [-650, -451, -254, -65]}}, "conductivity_over_relaxation_time_1e18_per_ohm_m_s": {"300 K": [0.046, 0.46, 4.6, 41], "600 K": [0.044, 0.44, 4.4, 40], "900 K": [0.042, 0.42, 4.2, 38]}, "conductivity_over_relaxation_time_by_axis_1e18_per_ohm_m_s": {"a": {"300 K": [0.055, 0.55, 5.5, 53], "600 K": [0.054, 0.54, 5.4, 52], "900 K": [0.053, 0.53, 5.3, 51]}, "c": {"300 K": [0.028, 0.28, 2.7, 17], "600 K": [0.024, 0.24, 2.3, 15], "900 K": [0.02, 0.2, 1.9, 13]}}, "fermi_level_above_the_conduction_band_bottom_eV": {"300 K": [-0.1, -0.04, 0.04, 0.23], "600 K": [-0.25, -0.13, 0.0, 0.22], "900 K": [-0.43, -0.25, -0.06, 0.2]}, "conductivity_mass_in_electron_masses": {"300 K": [0.61, 0.61, 0.62, 0.69], "600 K": [0.64, 0.64, 0.64, 0.71], "900 K": [0.67, 0.67, 0.67, 0.73]}, "seebeck_mass_in_electron_masses": {"300 K": [1.5, 1.5, 1.5, 1.6], "600 K": [1.5, 1.5, 1.5, 1.5], "900 K": [1.5, 1.5, 1.5, 1.5]}, "highest_power_factor_over_relaxation_time_1e10_W_per_m_K2_s": {"300 K": 12, "600 K": 34, "900 K": 57}, "doping_at_that_power_factor_per_cm3": {"300 K": 2e+20, "600 K": 4e+20, "900 K": 7e+20}, "seebeck_coefficient_at_that_power_factor_microvolt_per_K": {"300 K": -131, "600 K": -139, "900 K": -148}, "gap_of_these_bands_eV": 2.89}, "ground_state": {"method": "r²SCAN", "program": "dft", "energy_above_hull_meV_per_atom": 88, "magnetic_order": "none"}, "notes_on_the_results": {"notes": ["The bands have a gap of 2.89 eV, against a gap of 2.90 eV without spin–orbit coupling.", "Within 0.3 eV of their bottom, the conduction bands have minima at M (3 valleys). Valleys with a barrier of under 15 meV between them count as one. Where two bands cross, the interpolation can make the crossing look like a valley.", "The sums count the calculated bands' states within 1.2 eV of the band edges, with BoltzTraP2's limit on the Fermi function's argument (fd._FD_XMAX) set to 60. For the second set, our script finds the mean squared velocity at each energy in bins of 0.005 meV, on up to eight randomly shifted k-meshes.", "BoltzTraP2 interpolated the bands from 403 k-points that symmetry leaves distinct, and misses further points near the edges by about 5 meV. The crystal's lattice planes lie up to 8.8 Å apart, so each k-point near a band edge was put on a line of 20 across the zone, at right angles to those planes. As a check, the sums were repeated with lines of half as many, and with a Fourier series that is smoother from one line to the next, each time with other random shifts. That changes the given tables of Seebeck coefficients and conductivities by 1% or less, with a coefficient's size taken as at least 86 μV/K and at most 500."]}, "run_times": {"this_property": ["r²SCAN+SOC single point with band energies, 2 runs (6 atoms, 144 k-points): 6 s (bands at 60 k-points) and 11 s (bands at 115 k-points) on 16 vCPUs.", "r²SCAN+SOC single point with band energies (6 atoms, 144 k-points, bands at 13 k-points): 20 s on 4 vCPUs (Intel Xeon).", "r²SCAN+SOC single point with band energies, 2 runs (6 atoms, 144 k-points): 21 s (bands at 131 k-points) and 24 s (bands at 130 k-points) on 4 vCPUs (Intel Xeon).", "BoltzTraP2, band interpolation and Boltzmann transport, 3 runs (6 atoms, 9 bands): from 20 s (403 irreducible k-points) to 24 s (228 irreducible k-points) on 4 vCPUs (AMD EPYC), summing to 66 s.", "BoltzTraP2, band interpolation and search for valleys (6 atoms, 9 bands, 148 irreducible k-points): 5 s on 4 vCPUs (AMD EPYC).", "Together these used 14 vCPU-minutes."]}}